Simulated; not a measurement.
{"material": "amorphous AlLuO₃ on Si", "family": "amorphous insulators on silicon, germanium and other cubic channels", "design": {"channel": "Si", "host": "Al", "guest": "Lu", "share": 0.5, "nitrogen": 0}, "what": "one periodic stack of amorphous AlLuO₃ and Si(001), with two interfaces", "formula": "Al24Lu24O88Si88", "method": "A stack is periodic, with two abrupt interfaces on Si(001), and has no native oxide, interlayer, hydrogen or fixed charge. The insulator has just enough extra anions to take the electrons of the faces' cut bonds. The insulator was melted and quenched between the faces by the learned potential PET-MAD, with every mass set to 25 u, under restraints that keep the channel whole, its back bonds free of anions, the anions apart and the film unpolarised. Then r²SCAN relaxed it for up to about eight steps at one k-point, with the channel's inner planes held, and lined up the two sides by the potentials at their atoms. The insulator's edges are medians over 6 cells of the glass alone, which PET-MAD quenched and r²SCAN relaxed. They are from PBE0 with 1/ε∞ of exact exchange, in one snapshot of PET-MAD's zero-point and 300 K vibrations. The channel's edges are HSE06's at r²SCAN's lattice, with the valence edge raised as spin–orbit coupling raises r²SCAN's. The code is our DFT code, but for the channel's lattice and spin–orbit shift and the glass's ε∞, which are VASP's.", "check_against_measurements": {"summary": "This method failed its check, against internal photoemission from one group on 12 channels and photoemission from seven groups on silicon. Between channels, a change in the insulator's conduction edge over the channel's valence edge was 0.68 eV off (root mean square), where 0.5 was allowed and predicting no change gives 0.70. A change of insulator was 0.69 eV off for electrons, against 0.64, and 0.87 for holes, against 0.92. Without silica, both were about twice as far off as predicting no change. Against internal photoemission, the conduction edges of insulators other than silica lay 0.5 eV too low on silicon, on average, and 0.5 eV too high on germanium. Barriers for holes were 0.7 eV too high on average, and Al₂O₃'s and HfO₂'s on silicon 0.9 to 2.3 eV too high. Nine of the alloy channels weren't compared, SiGe among them. The channel's gap, which the barrier for electrons subtracts, is unchecked, as are the density, the permittivity and the bonds.", "properties": {}}, "caveats": ["The potential feels no long-range field, and it sets where the ions near the interface end up, and so the interface's dipole. Melting eight pairs again in r²SCAN moved their mean barriers by up to 0.7 eV, and the standard errors leave that out.", "A stack has a gap if r²SCAN gives it over 0.3 eV at its one k-point. The others are averaged in, and the mean is unsound if they are the majority.", "By our own rule, a cell is partly crystallised if its cations' strongest Bragg peak is over half a perfect crystal's. Glassy ones have 0.15 to 0.4 of it, and some lie between.", "The hybrid's gaps of these glasses can miss those of real films by about 2 eV either way. Silica's is 9.9 eV against a measured 8.9 (Afanas'ev and Stesmans, 2000)."], "against_photoemission": "This very pair wasn't compared. In the check's Al₂O₃ on Si, the insulator's conduction edge over the channel's valence edge is 1.37 eV below the median of 4 series of measurements (whose values span 0.6 eV), and the barrier for holes is 1.87 eV above the median of 6 series of measurements (whose values span 1.0 eV). In the check's Al₂Hf₂O₇ on Si, the insulator's conduction edge over the channel's valence edge is 0.76 eV below one group's measured value, and the barrier for holes is 1.77 eV above one group's measured value. In the check's AlLaO₃ on Si, the insulator's conduction edge over the channel's valence edge is within 0.1 eV of one group's measured value, and the barrier for holes is 0.36 eV above what follows from that group's gap of the insulator. In the check's LaLuO₃ on Si, the insulator's conduction edge over the channel's valence edge is 0.12 eV below one group's measured value, and the barrier for holes is 0.21 eV above what follows from that group's gap of the insulator. In the check's Lu₂O₃ on Si, the insulator's conduction edge over the channel's valence edge is 0.32 eV below one group's measured value, and the barrier for holes is 0.57 eV above what follows from that group's gap of the insulator. This design may miss by another amount.", "this_stack": {"electron_barrier_ev": 1.691, "hole_barrier_ev": 3.589, "r2scan_gap_at_one_k_point_ev": 1.239}, "mean_of_all_stacks": {"electron_barrier_ev": 1.73, "hole_barrier_ev": 3.55, "percent_with_a_gap": 90.0}, "partly_crystallised": false, "strongest_bragg_peak_of_the_cations": 0.191, "mean_atom_of_the_channel_faces": {"bonds_to_insulator_anions": 2.0, "bonds_to_insulator_cations": 0.0, "bonds_along_the_face": 0.0, "share_with_under_four_bonds": 0.0}, "largest_force_left_ev_angstrom": 0.115, "quench_ps": 13.8, "structure_from_learned_potential": {"lattice_angstrom": [[10.88, 0.0, 0.0], [0.0, 10.88, 0.0], [0.0, 0.0, 30.221]], "sites_fractional": [["Si", 0.9767, 0.9869, 0.4495], ["Si", 0.2523, 0.2663, 0.4492], ["Si", 0.0165, 0.5277, 0.4468], ["Si", 0.221, 0.7361, 0.4522], ["Si", 0.5202, 0.0185, 0.4538], ["Si", 0.7294, 0.2263, 0.4542], ["Si", 0.4753, 0.4629, 0.4477], ["Si", 0.7738, 0.7704, 0.45], ["Si", 0.1175, 0.3768, 0.4038], ["Si", 0.3713, 0.1209, 0.4086], ["Si", 0.1213, 0.8779, 0.4054], ["Si", 0.3754, 0.6282, 0.4098], ["Si", 0.6269, 0.3674, 0.4058], ["Si", 0.8679, 0.1254, 0.4058], ["Si", 0.6256, 0.8772, 0.4074], ["Si", 0.8728, 0.6293, 0.4033], ["Si", 0.9951, 0.2491, 0.3605], ["Si", 0.2507, 0.9989, 0.3612], ["Si", 0.9996, 0.7523, 0.3591], ["Si", 0.251, 0.5026, 0.3611], ["Si", 0.4977, 0.2446, 0.3609], ["Si", 0.7478, 0.9989, 0.36], ["Si", 0.4991, 0.7507, 0.3626], ["Si", 0.7488, 0.4978, 0.3608], ["Si", 0.125, 0.125, 0.315], ["Si", 0.375, 0.375, 0.315], ["Si", 0.125, 0.625, 0.315], ["Si", 0.375, 0.875, 0.315], ["Si", 0.625, 0.125, 0.315], ["Si", 0.875, 0.375, 0.315], ["Si", 0.625, 0.625, 0.315], ["Si", 0.875, 0.875, 0.315], ["Si", 0.0, 0.0, 0.27], ["Si", 0.25, 0.25, 0.27], ["Si", 0.0, 0.5, 0.27], ["Si", 0.25, 0.75, 0.27], ["Si", 0.5, 0.0, 0.27], ["Si", 0.75, 0.25, 0.27], ["Si", 0.5, 0.5, 0.27], ["Si", 0.75, 0.75, 0.27], ["Si", 0.125, 0.375, 0.225], ["Si", 0.375, 0.125, 0.225], ["Si", 0.125, 0.875, 0.225], ["Si", 0.375, 0.625, 0.225], ["Si", 0.625, 0.375, 0.225], ["Si", 0.875, 0.125, 0.225], ["Si", 0.625, 0.875, 0.225], ["Si", 0.875, 0.625, 0.225], ["Si", 0.0, 0.25, 0.18], ["Si", 0.25, 0.0, 0.18], ["Si", 0.0, 0.75, 0.18], ["Si", 0.25, 0.5, 0.18], ["Si", 0.5, 0.25, 0.18], ["Si", 0.75, 0.0, 0.18], ["Si", 0.5, 0.75, 0.18], ["Si", 0.75, 0.5, 0.18], ["Si", 0.125, 0.125, 0.135], ["Si", 0.375, 0.375, 0.135], ["Si", 0.125, 0.625, 0.135], ["Si", 0.375, 0.875, 0.135], ["Si", 0.625, 0.125, 0.135], ["Si", 0.875, 0.375, 0.135], ["Si", 0.625, 0.625, 0.135], ["Si", 0.875, 0.875, 0.135], ["Si", 0.9995, 0.9975, 0.0882], ["Si", 0.2538, 0.251, 0.0893], ["Si", 0.0057, 0.4941, 0.0882], ["Si", 0.2455, 0.7567, 0.0867], ["Si", 0.5012, 0.9966, 0.0896], ["Si", 0.7478, 0.2561, 0.0901], ["Si", 0.4917, 0.506, 0.0884], ["Si", 0.7577, 0.7467, 0.0899], ["Si", 0.14, 0.378, 0.0403], ["Si", 0.3724, 0.1191, 0.0451], ["Si", 0.1115, 0.8695, 0.0375], ["Si", 0.3807, 0.6444, 0.0398], ["Si", 0.6103, 0.3726, 0.0453], ["Si", 0.8853, 0.1395, 0.0464], ["Si", 0.6438, 0.8839, 0.0463], ["Si", 0.8754, 0.6135, 0.0437], ["Si", 0.0385, 0.2249, 0.998], ["Si", 0.2367, 0.01, 0.998], ["Si", 0.996, 0.7168, 0.9901], ["Si", 0.2364, 0.5363, 0.9952], ["Si", 0.5099, 0.2273, 0.9982], ["Si", 0.7413, 0.04, 0.003], ["Si", 0.5581, 0.7402, 0.9989], ["Si", 0.7282, 0.5022, 0.0023], ["O", 0.5044, 0.7383, 0.7292], ["O", 0.1388, 0.9838, 0.7045], ["O", 0.9733, 0.7665, 0.7413], ["Al", 0.5662, 0.2509, 0.8206], ["Lu", 0.6033, 0.0589, 0.5538], ["O", 0.5438, 0.8011, 0.9497], ["O", 0.8759, 0.3682, 0.6564], ["O", 0.1104, 0.8677, 0.799], ["O", 0.8504, 0.4658, 0.8006], ["O", 0.588, 0.0364, 0.9022], ["Lu", 0.9253, 0.8902, 0.81], ["Al", 0.4605, 0.48, 0.5486], ["O", 0.5424, 0.102, 0.6229], ["O", 0.3573, 0.3724, 0.4514], ["Lu", 0.131, 0.9304, 0.5423], ["Lu", 0.7498, 0.0526, 0.7483], ["Lu", 0.8717, 0.2621, 0.8095], ["O", 0.3809, 0.6689, 0.6296], ["Lu", 0.7762, 0.7464, 0.6567], ["O", 0.9649, 0.8208, 0.6504], ["O", 0.7379, 0.8538, 0.8824], ["O", 0.0164, 0.0412, 0.4979], ["O", 0.3191, 0.9566, 0.9583], ["O", 0.7987, 0.266, 0.5017], ["Lu", 0.1794, 0.3198, 0.56], ["Lu", 0.8765, 0.4947, 0.7322], ["Al", 0.5159, 0.945, 0.6373], ["O", 0.7485, 0.1785, 0.6005], ["O", 0.1992, 0.3549, 0.8833], ["O", 0.5368, 0.8947, 0.5831], ["Lu", 0.3262, 0.8785, 0.7317], ["Lu", 0.207, 0.0934, 0.6456], ["Lu", 0.4152, 0.8002, 0.5443], ["O", 0.744, 0.4785, 0.5589], ["Lu", 0.1897, 0.3883, 0.6974], ["Al", 0.8365, 0.7315, 0.8942], ["O", 0.49, 0.5789, 0.8882], ["Lu", 0.3806, 0.7107, 0.9187], ["O", 0.5199, 0.6329, 0.5547], ["O", 0.9494, 0.0235, 0.864], ["O", 0.0687, 0.5182, 0.7267], ["Al", 0.8224, 0.8283, 0.54], ["O", 0.9907, 0.2736, 0.9498], ["O", 0.4444, 0.216, 0.856], ["Lu", 0.6893, 0.3695, 0.6187], ["O", 0.0853, 0.5198, 0.8256], ["O", 0.2284, 0.3187, 0.7651], ["Lu", 0.781, 0.0645, 0.8961], ["O", 0.1221, 0.6259, 0.4632], ["O", 0.2981, 0.5181, 0.9454], ["O", 0.5526, 0.3518, 0.672], ["O", 0.3019, 0.013, 0.7791], ["O", 0.8383, 0.1, 0.6804], ["O", 0.0766, 0.0864, 0.5875], ["O", 0.2991, 0.485, 0.5596], ["Al", 0.6953, 0.0881, 0.6524], ["O", 0.8407, 0.2543, 0.8827], ["O", 0.3754, 0.9191, 0.6636], ["O", 0.4943, 0.279, 0.7665], ["Al", 0.9068, 0.5498, 0.8451], ["Al", 0.3749, 0.3842, 0.7752], ["O", 0.7563, 0.5983, 0.8734], ["Lu", 0.1366, 0.5485, 0.8985], ["O", 0.509, 0.3651, 0.5868], ["Al", 0.2581, 0.5498, 0.6129], ["O", 0.3409, 0.4501, 0.6519], ["O", 0.4823, 0.9602, 0.502], ["O", 0.6961, 0.1606, 0.807], ["Al", 0.5034, 0.2341, 0.7103], ["O", 0.9345, 0.0682, 0.7722], ["Al", 0.6718, 0.6201, 0.575], ["O", 0.9824, 0.8094, 0.5556], ["O", 0.9536, 0.4835, 0.8963], ["O", 0.0843, 0.2225, 0.687], ["O", 0.1134, 0.6193, 0.9763], ["O", 0.5819, 0.6419, 0.8009], ["O", 0.2956, 0.2262, 0.6022], ["O", 0.1284, 0.4376, 0.6234], ["Al", 0.413, 0.3047, 0.6328], ["O", 0.2533, 0.8061, 0.4991], ["O", 0.1631, 0.6846, 0.6074], ["Lu", 0.4088, 0.3911, 0.8893], ["Al", 0.9209, 0.2341, 0.6895], ["Lu", 0.1155, 0.6697, 0.7776], ["Al", 0.1732, 0.3764, 0.8235], ["Lu", 0.9063, 0.1349, 0.5565], ["O", 0.7811, 0.9851, 0.5433], ["O", 0.9481, 0.4813, 0.4908], ["O", 0.3083, 0.7317, 0.7839], ["O", 0.4037, 0.5109, 0.7402], ["O", 0.1374, 0.1185, 0.9787], ["O", 0.4432, 0.8524, 0.8732], ["Lu", 0.4038, 0.0898, 0.9088], ["Al", 0.876, 0.3647, 0.923], ["O", 0.6673, 0.9174, 0.6595], ["O", 0.6214, 0.1272, 0.4732], ["O", 0.3564, 0.2202, 0.6845], ["O", 0.7418, 0.7331, 0.501], ["O", 0.7578, 0.7519, 0.5857], ["Lu", 0.079, 0.1637, 0.8875], ["Al", 0.2751, 0.7904, 0.6375], ["O", 0.2011, 0.7619, 0.6913], ["O", 0.7333, 0.868, 0.7706], ["O", 0.6276, 0.134, 0.9898], ["O", 0.0687, 0.2438, 0.821], ["Al", 0.5851, 0.8779, 0.8992], ["Al", 0.8536, 0.4058, 0.526], ["Lu", 0.1343, 0.1089, 0.7641], ["O", 0.6516, 0.5768, 0.6328], ["O", 0.3318, 0.4534, 0.8241], ["Al", 0.4362, 0.6426, 0.7732], ["O", 0.2307, 0.0539, 0.8762], ["O", 0.7357, 0.6382, 0.7182], ["O", 0.2041, 0.2373, 0.4985], ["Al", 0.6566, 0.7326, 0.7568], ["O", 0.2711, 0.8925, 0.5892], ["O", 0.9598, 0.3446, 0.5672], ["Al", 0.0558, 0.8399, 0.6989], ["Lu", 0.2649, 0.8885, 0.8401], ["Lu", 0.4935, 0.5664, 0.676], ["O", 0.4458, 0.259, 0.9503], ["O", 0.2213, 0.7175, 0.8811], ["Al", 0.6138, 0.5553, 0.8516], ["O", 0.7735, 0.4241, 0.9604], ["O", 0.8813, 0.874, 0.4627], ["O", 0.9401, 0.7123, 0.8471], ["O", 0.9232, 0.7363, 0.9438], ["O", 0.5932, 0.3981, 0.8425], ["Al", 0.9698, 0.4434, 0.617], ["O", 0.9209, 0.5941, 0.6194], ["O", 0.639, 0.6176, 0.9874], ["Al", 0.008, 0.723, 0.6056], ["O", 0.8652, 0.2976, 0.7386], ["O", 0.6101, 0.1195, 0.7049], ["O", 0.5266, 0.4614, 0.4971], ["O", 0.8155, 0.0029, 0.9595]]}, "structure_after_r2scan": {"lattice_angstrom": [[10.88, 0.0, 0.0], [0.0, 10.88, 0.0], [0.0, 0.0, 30.221]], "sites_fractional": [["Si", 0.9735, 0.9876, 0.4492], ["Si", 0.2514, 0.2663, 0.4497], ["Si", 0.0146, 0.5286, 0.4472], ["Si", 0.2179, 0.7369, 0.4521], ["Si", 0.5179, 0.0181, 0.4539], ["Si", 0.7263, 0.2255, 0.4544], ["Si", 0.4733, 0.4623, 0.4483], ["Si", 0.7728, 0.7713, 0.4501], ["Si", 0.1157, 0.3765, 0.4049], ["Si", 0.3705, 0.1218, 0.409], ["Si", 0.1203, 0.8792, 0.4057], ["Si", 0.374, 0.629, 0.4106], ["Si", 0.6254, 0.3687, 0.4062], ["Si", 0.8658, 0.1262, 0.4059], ["Si", 0.6242, 0.8775, 0.4078], ["Si", 0.8717, 0.6297, 0.4035], ["Si", 0.995, 0.2495, 0.3604], ["Si", 0.2506, 0.9992, 0.361], ["Si", 0.9991, 0.7525, 0.3591], ["Si", 0.2499, 0.5017, 0.3616], ["Si", 0.4977, 0.2444, 0.361], ["Si", 0.7472, 0.9984, 0.3599], ["Si", 0.4983, 0.7501, 0.3624], ["Si", 0.7485, 0.4976, 0.3607], ["Si", 0.125, 0.125, 0.315], ["Si", 0.375, 0.375, 0.315], ["Si", 0.125, 0.625, 0.315], ["Si", 0.375, 0.875, 0.315], ["Si", 0.625, 0.125, 0.315], ["Si", 0.875, 0.375, 0.315], ["Si", 0.625, 0.625, 0.315], ["Si", 0.875, 0.875, 0.315], ["Si", 0.0, 0.0, 0.27], ["Si", 0.25, 0.25, 0.27], ["Si", 0.0, 0.5, 0.27], ["Si", 0.25, 0.75, 0.27], ["Si", 0.5, 0.0, 0.27], ["Si", 0.75, 0.25, 0.27], ["Si", 0.5, 0.5, 0.27], ["Si", 0.75, 0.75, 0.27], ["Si", 0.125, 0.375, 0.225], ["Si", 0.375, 0.125, 0.225], ["Si", 0.125, 0.875, 0.225], ["Si", 0.375, 0.625, 0.225], ["Si", 0.625, 0.375, 0.225], ["Si", 0.875, 0.125, 0.225], ["Si", 0.625, 0.875, 0.225], ["Si", 0.875, 0.625, 0.225], ["Si", 0.0, 0.25, 0.18], ["Si", 0.25, 0.0, 0.18], ["Si", 0.0, 0.75, 0.18], ["Si", 0.25, 0.5, 0.18], ["Si", 0.5, 0.25, 0.18], ["Si", 0.75, 0.0, 0.18], ["Si", 0.5, 0.75, 0.18], ["Si", 0.75, 0.5, 0.18], ["Si", 0.125, 0.125, 0.135], ["Si", 0.375, 0.375, 0.135], ["Si", 0.125, 0.625, 0.135], ["Si", 0.375, 0.875, 0.135], ["Si", 0.625, 0.125, 0.135], ["Si", 0.875, 0.375, 0.135], ["Si", 0.625, 0.625, 0.135], ["Si", 0.875, 0.875, 0.135], ["Si", 0.0014, 0.9949, 0.0885], ["Si", 0.255, 0.2491, 0.0897], ["Si", 0.0072, 0.4926, 0.0886], ["Si", 0.2473, 0.7543, 0.0867], ["Si", 0.5026, 0.9951, 0.0901], ["Si", 0.7495, 0.2539, 0.0904], ["Si", 0.494, 0.5035, 0.0887], ["Si", 0.759, 0.745, 0.0902], ["Si", 0.14, 0.3744, 0.0407], ["Si", 0.3733, 0.1165, 0.046], ["Si", 0.1123, 0.8651, 0.0374], ["Si", 0.383, 0.6411, 0.0397], ["Si", 0.6111, 0.3684, 0.0458], ["Si", 0.8861, 0.136, 0.0471], ["Si", 0.6439, 0.8809, 0.0466], ["Si", 0.877, 0.611, 0.0443], ["Si", 0.0394, 0.2201, 0.9986], ["Si", 0.239, 0.0061, 0.9995], ["Si", 0.9998, 0.7099, 0.9909], ["Si", 0.2394, 0.5301, 0.9964], ["Si", 0.5115, 0.2215, 0.9992], ["Si", 0.7433, 0.0354, 0.0038], ["Si", 0.5609, 0.7351, 0.9997], ["Si", 0.7311, 0.4974, 0.0038], ["O", 0.5004, 0.728, 0.7309], ["O", 0.1374, 0.9808, 0.7077], ["O", 0.9761, 0.767, 0.7447], ["Al", 0.5678, 0.2409, 0.8206], ["Lu", 0.5988, 0.0585, 0.5541], ["O", 0.5468, 0.7936, 0.9499], ["O", 0.8724, 0.3674, 0.6576], ["O", 0.1085, 0.8825, 0.8023], ["O", 0.8523, 0.4538, 0.8008], ["O", 0.5915, 0.0241, 0.9022], ["Lu", 0.9178, 0.8825, 0.812], ["Al", 0.4559, 0.4751, 0.5487], ["O", 0.5417, 0.0976, 0.6235], ["O", 0.3522, 0.3762, 0.4528], ["Lu", 0.1281, 0.9342, 0.5417], ["Lu", 0.7466, 0.0411, 0.7478], ["Lu", 0.8755, 0.2466, 0.8094], ["O", 0.3776, 0.6653, 0.6295], ["Lu", 0.7736, 0.7394, 0.6571], ["O", 0.9631, 0.8164, 0.6521], ["O", 0.746, 0.8439, 0.882], ["O", 0.01, 0.0436, 0.4979], ["O", 0.3224, 0.9544, 0.9598], ["O", 0.7954, 0.2655, 0.5019], ["Lu", 0.1735, 0.3062, 0.5622], ["Lu", 0.8755, 0.483, 0.7321], ["Al", 0.5143, 0.9411, 0.6375], ["O", 0.7466, 0.178, 0.6017], ["O", 0.2027, 0.3423, 0.8842], ["O", 0.5318, 0.8931, 0.5829], ["Lu", 0.3318, 0.8645, 0.7315], ["Lu", 0.2072, 0.0909, 0.6471], ["Lu", 0.4102, 0.7975, 0.5449], ["O", 0.7396, 0.4784, 0.5591], ["Lu", 0.188, 0.3807, 0.6987], ["Al", 0.8429, 0.7194, 0.8943], ["O", 0.4963, 0.5656, 0.89], ["Lu", 0.3861, 0.6971, 0.9197], ["O", 0.5146, 0.6294, 0.5544], ["O", 0.9507, 0.019, 0.8657], ["O", 0.0677, 0.5132, 0.7296], ["Al", 0.8188, 0.8288, 0.5409], ["O", 0.9906, 0.2649, 0.9501], ["O", 0.447, 0.2061, 0.8568], ["Lu", 0.6871, 0.3693, 0.6189], ["O", 0.0853, 0.5051, 0.8271], ["O", 0.228, 0.3125, 0.7666], ["Lu", 0.7821, 0.0611, 0.8966], ["O", 0.1194, 0.6273, 0.4642], ["O", 0.3007, 0.5084, 0.9466], ["O", 0.5513, 0.3507, 0.6725], ["O", 0.3168, 0.9926, 0.781], ["O", 0.838, 0.093, 0.6803], ["O", 0.0796, 0.0971, 0.5849], ["O", 0.2955, 0.4767, 0.56], ["Al", 0.6942, 0.085, 0.6525], ["O", 0.8368, 0.2508, 0.8831], ["O", 0.3742, 0.9141, 0.6637], ["O", 0.4954, 0.2728, 0.7672], ["Al", 0.9104, 0.5354, 0.8454], ["Al", 0.3748, 0.376, 0.7761], ["O", 0.76, 0.589, 0.8729], ["Lu", 0.1401, 0.5365, 0.8993], ["O", 0.5071, 0.3629, 0.5875], ["Al", 0.2539, 0.5443, 0.6125], ["O", 0.3367, 0.4468, 0.6526], ["O", 0.4786, 0.9595, 0.5019], ["O", 0.6965, 0.149, 0.8074], ["Al", 0.5034, 0.2314, 0.7106], ["O", 0.9267, 0.0572, 0.7745], ["Al", 0.6668, 0.6199, 0.5747], ["O", 0.9791, 0.8131, 0.5572], ["O", 0.9555, 0.4768, 0.8981], ["O", 0.0822, 0.2223, 0.6807], ["O", 0.1164, 0.6122, 0.9773], ["O", 0.579, 0.6306, 0.802], ["O", 0.2982, 0.2201, 0.6032], ["O", 0.1247, 0.4342, 0.6235], ["Al", 0.4116, 0.3034, 0.6334], ["O", 0.249, 0.808, 0.4992], ["O", 0.1598, 0.68, 0.6074], ["Lu", 0.412, 0.3804, 0.8901], ["Al", 0.9211, 0.2276, 0.688], ["Lu", 0.1086, 0.6602, 0.7807], ["Al", 0.1751, 0.3629, 0.8241], ["Lu", 0.9016, 0.1364, 0.5559], ["O", 0.7764, 0.985, 0.5442], ["O", 0.9445, 0.4818, 0.4909], ["O", 0.3012, 0.7187, 0.7845], ["O", 0.4027, 0.5017, 0.7408], ["O", 0.1393, 0.1142, 0.9798], ["O", 0.4493, 0.8387, 0.8734], ["Lu", 0.4091, 0.0794, 0.9094], ["Al", 0.8762, 0.3576, 0.9238], ["O", 0.6646, 0.9126, 0.6605], ["O", 0.6182, 0.127, 0.4737], ["O", 0.356, 0.2176, 0.6853], ["O", 0.74, 0.7336, 0.5011], ["O", 0.7531, 0.7513, 0.5861], ["Lu", 0.0853, 0.1526, 0.8899], ["Al", 0.2707, 0.7857, 0.6372], ["O", 0.1986, 0.7596, 0.6909], ["O", 0.729, 0.8573, 0.772], ["O", 0.629, 0.1287, 0.9901], ["O", 0.0722, 0.2287, 0.823], ["Al", 0.5918, 0.8663, 0.8986], ["Al", 0.8495, 0.4067, 0.5261], ["Lu", 0.1343, 0.071, 0.7736], ["O", 0.6478, 0.577, 0.6329], ["O", 0.3341, 0.4452, 0.8253], ["Al", 0.4318, 0.6303, 0.775], ["O", 0.2357, 0.0423, 0.8763], ["O", 0.7342, 0.6298, 0.719], ["O", 0.2063, 0.2332, 0.4991], ["Al", 0.6535, 0.7213, 0.7579], ["O", 0.2634, 0.8908, 0.59], ["O", 0.9531, 0.3441, 0.5676], ["Al", 0.0547, 0.8368, 0.7004], ["Lu", 0.2721, 0.8748, 0.8411], ["Lu", 0.4898, 0.5624, 0.6763], ["O", 0.4481, 0.25, 0.9507], ["O", 0.226, 0.7056, 0.8816], ["Al", 0.617, 0.5433, 0.8519], ["O", 0.7771, 0.4184, 0.9622], ["O", 0.8805, 0.8738, 0.4632], ["O", 0.9466, 0.6996, 0.8461], ["O", 0.9286, 0.7281, 0.9439], ["O", 0.5954, 0.387, 0.8431], ["Al", 0.9666, 0.4418, 0.6175], ["O", 0.9175, 0.5929, 0.6197], ["O", 0.6432, 0.6133, 0.9884], ["Al", 0.0056, 0.7218, 0.6062], ["O", 0.872, 0.2871, 0.7387], ["O", 0.612, 0.1192, 0.705], ["O", 0.5261, 0.455, 0.4977], ["O", 0.8171, 0.9994, 0.96]]}, "definitions": "The barrier for holes is the channel's valence edge less the insulator's, and that for electrons is the insulator's conduction edge less the channel's. By our own rule, the glass's valence edge passes over one filled level for every 20 anions, which in oxides usually puts it 0.2 to 0.7 eV under the highest, and with nitrogen can put it further. Its conduction edge passes over up to as many empty levels that are spread over fewer than ten atoms.", "run_times": ["r²SCAN and HSE06 on the channel's crystal in our DFT code (8 atoms): 26 s on 16 vCPUs (Intel Xeon).", "melt, quench and vibrations of the glass with PET-MAD, 6 runs (110 atoms): 2,992 to 3,443 s each on 4 vCPUs (AMD EPYC).", "r²SCAN relaxation of the glass in our DFT code, 6 runs (110 atoms): 153 to 963 s each on 16 vCPUs (AMD EPYC, Intel Xeon).", "levels of the glass in our DFT code, once with HSE06 and twice with dielectric-dependent PBE0, 6 runs (110 atoms): 305 to 1,086 s each on 16 vCPUs (AMD EPYC, Intel Xeon).", "melt and quench of the insulator on the channel with PET-MAD, 10 runs (224 atoms): 840 to 2,180 s each on 16 vCPUs (AMD EPYC, Intel Xeon).", "r²SCAN relaxation of the stack in our DFT code, 10 runs (224 atoms): 108 to 184 s each on 16 vCPUs (AMD EPYC, Intel Xeon)."]}